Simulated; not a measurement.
{"compound": "Zr(C5H5)2(CH3Se)2", "formula": "C12H16Se2Zr", "g_per_mol": 409.4, "ligands_with_charges_guessed_from_their_bond_lengths": {"C5H5": "c1cc[cH-]c1, bound by 5 C in the start", "CH3Se": "C[Se-], bound by 1 Se in the start"}, "crystal": "This packing is hypothetical. The start is the measured structure of Hf(C5H5)2(CH3Se)2 (at 120 K, Hector et al., 2008, doi:10.1021/cm800802g; COD 4001226), with its Hf replaced by Zr. A real crystal of the compound, if there is one, may pack or join in another way, which would probably make it less volatile. As it's used here, it's in P4_12_12 and is made of molecules, with 4 C12H16Se2Zr in a primitive cell.", "method": "Plane-wave PAW DFT in VASP 6.6.1, at 520 eV, without spin–orbit coupling. rev-vdW-DF2 relaxed the crystal, with its cell and in its starting symmetry unless a mode at Γ proved clearly unstable, and the free molecule. r²SCAN-D4, r²SCAN+rVV10 and, in all but the dearest crystals, PBE0-D4 are single points on those structures. The compound is taken to stay this crystal and to evaporate whole: melting, other crystal forms, the loss of a ligand and decomposition weren't calculated, so a value doesn't show that it can be sublimed. Each molecule is in a cube that keeps it over 9 Å from its images, with a dipole correction. The crystal's k-mesh is 2×2×1 for its energies, in a primitive cell of 9.5×9.5×14.6 Å, and repeats over at least 10.5 Å for its relaxation. PBE0's exact exchange is cut off at 7 Å in both phases. No larger or smaller molecule was tried in the vapour. Its vibrations weren't calculated, so it has no vapour pressure, and the crystal's stability is untested.", "known_errors": ["In a check against measurements, rev-vdW-DF2 met our marks for enthalpies and temperatures, but missed our mark for changes between like compounds. They're mostly halides, carbonyls, cyclopentadienyls and β-diketonates, with no amide or alkoxide. Some vibrations, single points and gases' shapes were redone after its first scores.", "On 69 measured crystals the enthalpy's mean error was 13% in rev-vdW-DF2, 13% in r²SCAN-D4, 19% in r²SCAN+rVV10 and 11% in PBE0-D4, with biases of +8%, +3%, +17% and +3%. Part of that is the measurements', as two of one compound differ by 13% on average, in the 39 that have several. In rev-vdW-DF2 the change between 92 like pairs was off by 14 kJ/mol (81% of its mean size), with the right sign in 40 of the 53 changes of 10 kJ/mol or more.", "On 29, the kelvins at which a measured pressure is reached were off by 8%, 12%, 8% and 12%, in that order of methods, and the pressures by a mean 1.0, 1.6, 1.0 and 1.7 powers of ten. For the 16 metal-organics, hypothetical packings included, log10 of the calculated pressure over the measured one averaged +1.2, +1.9, +0.1 and +2.4, and 9 M(acac)3's entropies of sublimation were 12 to 20% too high, which r²SCAN+rVV10's high enthalpies offset.", "Hypothetical packings were off by 24% in 25 enthalpies and 15% in 6 temperatures, in rev-vdW-DF2. The worst temperature, ZrBr4's, was off by -44%.", "A second DFT program, our DFT code, repeated 44 early crystals' static energies on the same structures. It differed by a mean 1.5% in r²SCAN+rVV10, but was always lower in rev-vdW-DF2: by 4 to 7% for compounds with carbon, and by up to 18% for halides.", "In small crystals, 680 eV (six tested) or finer grids (five) moved the static energies by 0.6% at most. Another 3 Å on the least vacuum and the mesh's least repeat (eleven) moved them by up to 0.3%, or 2% in SbI3. A larger cell for the vibrations moved six crystals' entropies by up to 1.6%, and their lowest optical modes by up to 7%, but in 39 whose first cell had forces of over 0.04 eV/Å it moved the entropy by up to 6%, and in 17 of those a low mode by 10 to 58%. ", "For a random 30 early molecules of over 35 atoms, a longer search of the gas's shapes, from another seed, gained at most 0.6 kJ/mol (0.3% of the static energy). "], "spin": {"net_unpaired_electrons": "0", "about": "No other spin of the crystal's own molecule was calculated."}, "sublimation": [{"change": "Zr(C5H5)2(CH3Se)2, crystal → Zr(C5H5)2(CH3Se)2, gas", "static_energy_kJ_per_mol": {"rev-vdW-DF2": 126.7, "r²SCAN-D4": 110.3, "r²SCAN+rVV10": 127.9, "PBE0-D4": 115.0, "range": "17.6 kJ/mol, 15% of their mean size"}, "enthalpy_at_298_K_kJ_per_mol_guessed_as_2RT_less": {"rev-vdW-DF2": 121.7, "r²SCAN-D4": 105.4, "r²SCAN+rVV10": 123.0, "PBE0-D4": 110.0, "range": "17.6 kJ/mol, 15% of their mean size"}}], "parts_of_the_first_static_energy_kJ_per_mol": {"parting_the_rigid_molecules_in_rev-vdW-DF2": 130.1, "their_relaxing_in_the_gas_in_rev-vdW-DF2": -3.4, "the_D4_term_of_r²SCAN-D4": 62.2, "the_D4_term_of_PBE0-D4": 106.4}, "in_rev-vdW-DF2": {"mean_bonds_Å": {"relaxed_crystal": {"Zr–Se": 2.646, "Zr–C": 2.515}, "gas": {"Zr–Se": 2.633, "Zr–C": 2.524}}, "crystal": {"density_g_per_cm3": 2.054, "short_contacts_between_molecules_Å": {"Se···H": 2.81, "C···H": 2.77, "C···C": 3.45}, "space_group": "P4_12_12", "hall_symbol": "P 4abw 2nw", "cell_Å_and_degrees": [9.526, 9.526, 14.588, 90.0, 90.0, 90.0], "fractional_sites": "Zr 0.0351 0.0351 0.0000; Se 0.9870 0.8216 0.1117; C 0.9901 0.6525 0.0323; C 0.0433 0.1522 0.1549; C 0.8986 0.1515 0.1292; C 0.1165 0.2404 0.0926; C 0.8831 0.2382 0.0510; C 0.0179 0.2915 0.0272; H 0.9475 0.5651 0.0729; H 0.0979 0.6270 0.0111; H 0.9238 0.6716 0.9719; H 0.0898 0.0957 0.2124; H 0.8147 0.0949 0.1638; H 0.2287 0.2640 0.0936; H 0.7853 0.2613 0.0161; H 0.0415 0.3609 0.9699"}, "gas": {"Zr(C5H5)2(CH3Se)2": {"search": "The learned potential OrbMol-v2 relaxed 24 shaken starts, with any groups turned, and no other isomer tried. DFT relaxed the shape that it has in the crystal's start, and the potential's lowest. They ended within 0.3 kJ/mol. One ring was then turned halfway to its next atom and it was relaxed again, which gained under 0.3 kJ/mol, if anything.", "ligand_atoms_at_bonding_distance": "Zr has 10 C and 2 Se", "dipole_D": 2.56, "structure_Å": "Zr 0.447 0.391 0.146; Se -0.009 -1.038 -2.018; Se -1.676 -0.435 1.467; C -1.814 -0.471 -2.609; C -1.478 -2.406 1.532; C 1.828 -1.689 0.634; C 1.683 -0.995 1.860; C 2.611 -0.881 -0.242; C 2.359 0.251 1.741; C 2.945 0.312 0.445; C -0.728 2.527 0.858; C -1.230 2.212 -0.438; C 0.650 2.830 0.731; C -0.163 2.324 -1.363; C 1.006 2.690 -0.640; H -2.114 -1.143 -3.422; H -1.798 0.562 -2.978; H -2.507 -0.560 -1.762; H -2.411 -2.811 1.942; H -0.641 -2.693 2.181; H -1.313 -2.779 0.513; H 1.409 -2.663 0.392; H 1.139 -1.337 2.736; H 2.903 -1.140 -1.257; H 2.442 1.005 2.520; H 3.544 1.130 0.051; H -1.304 2.538 1.780; H -2.253 1.925 -0.668; H 1.319 3.119 1.539; H -0.214 2.146 -2.433; H 1.989 2.867 -1.071"}}}, "run_times": ["r²SCAN single point on a molecule, to choose its spin, in VASP (31 atoms): 76 s on 16 vCPUs (AMD EPYC).", "rev-vdW-DF2 relaxation of a crystal and its cell in VASP (124 atoms): 1,294 s on 16 vCPUs (AMD EPYC).", "single points on a crystal, up to r²SCAN+rVV10, in VASP (124 atoms): 547 s on 16 vCPUs (AMD EPYC).", "single points on a crystal, up to PBE0, in VASP (124 atoms): 1,211 s on 16 vCPUs (AMD EPYC).", "rev-vdW-DF2 single point on a molecule in its crystal's shape, in VASP (31 atoms): 171 s on 16 vCPUs (Intel Xeon).", "a search of a molecule's shapes, with the learned potential OrbMol-v2 (31 atoms): 112 s on 8 vCPUs (AMD EPYC).", "rev-vdW-DF2 relaxation of a molecule in VASP, 3 runs (31 atoms): 664 to 2,003 s each on 16 vCPUs (AMD EPYC).", "single points on a molecule, up to r²SCAN+rVV10, in VASP (31 atoms): 269 s on 16 vCPUs (AMD EPYC).", "single points on a molecule, up to PBE0, in VASP (31 atoms): 182 s on 16 vCPUs (AMD EPYC)."]}